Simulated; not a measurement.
{"formula": "TaNbC2", "space_group": "R-3m", "property": "relaxed structure and formation energy", "method": {"name": "r²SCAN", "program": "dft", "known_error": "On alloys and other crystals with few anions or none in our tests, it missed measured formation enthalpies by 0.05 eV per atom and volumes by 1.5% on average. Its competing phases and elements may have used any of our builds. Put on one zero, their energies agreed within 0.13 meV per atom in nine of ten, but about one magnetic run in fifty ended in another state."}, "notes": ["A learned potential took the relaxation's first steps, and DFT finished it. No distortion of lower symmetry was looked for, except any that an order of spins or orbitals brings, so the crystal may be unstable against one.", "The values with spin–orbit coupling rest on a further run, with no atom moved. All the others leave it out.", "The hull is built from a list of measured and predicted phases of these elements, in the same method. Most of those were relaxed by a learned potential and then loosely by DFT, which in a few left the potential's cell as it was.", "In our tests the cohesive energies of 22 transition metals missed by 0.4 eV per atom on average, and a compound carries its elements' errors in proportion.", "The states at the Fermi level are averaged over about 0.1 eV.", "The formation energy is relative to bcc Ta, bcc Nb and graphite.", "The relaxed crystal is itself among the listed phases, one from the Materials Project."], "values": {"formation_energy_eV_per_atom": -0.668, "energy_above_hull_meV_per_atom": 18, "cohesive_energy_eV_per_atom": 8.07, "band_gap_eV": 0.0, "states_at_fermi_level_per_eV_per_atom": 0.33, "unenhanced_sommerfeld_coefficient_mJ_per_K2_per_mol_of_atoms": 0.78, "density_g_per_cm3": 11.06, "volume_Å3_per_atom": 11.18, "magnetic_order": "none", "formation_energy_with_spin_orbit_eV_per_atom": -0.664, "band_gap_with_spin_orbit_eV": 0.0, "states_at_fermi_level_with_spin_orbit_per_eV_per_atom": 0.33, "dimensions_of_bonding": 3, "is_polar": false, "nearest_neighbours_Å": {"Ta–C": 2.22, "Nb–C": 2.25}, "neighbours": {"Ta": "6 C at 2.22 Å, 6 Ta at 3.16 Å and 6 Nb at 3.16 Å [TaC₆ octahedron]", "Nb": "6 C at 2.25 Å, 6 Nb at 3.16 Å and 6 Ta at 3.16 Å [NbC₆ octahedron]", "C": "3 Ta at 2.22 Å and 3 Nb at 2.25 Å"}, "lowest_mixture_of_other_formulas": [{"formula": "Ta3Nb5C8", "space_group": "P2/m", "share_of_atoms": 0.8, "formation_energy_eV_per_atom": -0.67, "structure_is_from": "our own calculations"}, {"formula": "TaC", "space_group": "Fm-3m", "share_of_atoms": 0.2, "formation_energy_eV_per_atom": -0.688, "structure_is_from": "the Materials Project"}], "energy_above_that_mixture_meV_per_atom": 6}, "structure": {"cell": {"a": 3.162, "c": 15.501}, "sites": [["Ta", "3a", 0, 0, 0], ["Nb", "3b", 0, 0, 0.5], ["C", "6c", 0, 0, 0.2516]], "relaxed_in": "r²SCAN", "before_relaxation": {"source": "a calculated one from the Materials Project", "space_group": "R-3m", "cell": {"a": 3.171, "c": 15.569}, "sites": [["Ta", "3a", 0, 0, 0], ["Nb", "3b", 0, 0, 0.5], ["C", "6c", 0, 0, 0.2523]]}}, "notes_on_the_results": {"notes": ["Through its 6 C, Ta shares edges with 6 Ta and 6 Nb, and corners with 6 Nb. Through its 6 C, Nb shares edges with 6 Ta and 6 Nb, and corners with 6 Ta.", "The crystal lies 18 meV per atom above another structure of this formula, one from our own calculations in space group P6_3/mmc. That structure has a formation energy of −0.686 eV per atom and 11.2 Å³ per atom, and is listed with 8 atoms in its primitive cell. On its own mesh of k-points, that structure's gap is zero in r²SCAN.", "No lower state came from starting with parallel or opposed spins."]}, "run_times": {"relaxation_and_ground_state": ["The learned potential PET-MAD, first guess at the structure, which DFT may not use (4 atoms): 12 s on 4 vCPUs (AMD EPYC).", "r²SCAN single point, 8 runs: from 3 s (4 atoms, 864 k-points, light settings) to 28 s (8 atoms, 432 k-points, spin-polarised, light settings) on 4 vCPUs, summing to 78 s.", "r²SCAN relaxation, 2 runs (4 atoms, 6 steps): 6 s (864 k-points) and 19 s (5,324 k-points) on 4 vCPUs (AMD EPYC 9R45).", "r²SCAN single point with band energies (4 atoms, 1,323 k-points, bands at 522 k-points): 15 s on 4 vCPUs (Intel Xeon Platinum 8488C).", "r²SCAN single point with density of states (4 atoms, 2,916 k-points): 17 s on 4 vCPUs (Intel Xeon Platinum 8259CL).", "r²SCAN+SOC single point with density of states (4 atoms, 2,916 k-points): 23 s on 4 vCPUs (Intel Xeon 6975P-C).", "Together these used 11 vCPU-minutes."]}}